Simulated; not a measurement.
{"formula": "Ba5Pt", "space_group": "Cm", "property": "Bader charges", "method": {"name": "r²SCAN, with Bader's analysis of the density", "program": "our DFT code", "known_error": "In our tests on over 100 crystals, our DFT code's and VASP's mean charges of an element differed by 0.01 e in the median, and by about 0.3 e at most, in perchlorates, where our DFT code's match a calculation with all the electrons."}, "notes": ["Sites are numbered by element in the order of the structure's list, and are given only where an element's atoms differ by 0.05 e or more.", "A Bader charge is not an oxidation state: in a salt it's usually smaller, and in an alloy it also counts how the atoms share the space.", "Our own script averages the atoms' charges, and gives any maximum of the density on a bond between two like atoms of a non-metal or metalloid to those atoms.", "Electrons between the atoms, as in an electride, count as an atom's unless the density has a maximum there.", "The values leave out spin–orbit coupling."], "caution": "The crystal's structure or ground state is in some doubt; see the notes after the results.", "values": {"mean_charges_e": {"Ba": 0.41, "Pt": -2.03}, "charges_of_unlike_sites_e": {"Ba1": -0.1, "Ba2": 0.69, "Ba3": 0.52, "Ba4": 0.68, "Ba5": 0.25}, "mean_basin_volumes_Å3": {"Ba": 55.5, "Pt": 47.4}}, "structure": {"cell": {"a": 15.302, "b": 4.308, "c": 10.036, "beta": 100.99}, "sites": [["Ba", "2a", 0, 0, 0], ["Ba", "2a", 0.1029, 0, 0.4218], ["Ba", "2a", 0.2989, 0, 0.2251], ["Ba", "2a", 0.3939, 0, 0.6118], ["Ba", "2a", 0.7049, 0, 0.7922], ["Pt", "2a", 0.7541, 0, 0.4826]], "relaxed_in": "r²SCAN", "starting_structure": "a calculated one from the Alexandria database"}, "ground_state": {"method": "r²SCAN", "program": "our DFT code", "energy_above_hull_meV_per_atom": 74, "magnetic_order": "antiferromagnetic"}, "notes_on_the_results": {"notes": ["The remaining notes are on the crystal's structure and ground state.", "Only some starts reach its moments, and DFT often gives such a metal moments that the real one lacks, so this one's may not be real."]}, "run_times": {"this_property": ["Our DFT code, r²SCAN single point with Bader charges, 2 runs (12 atoms, 150 k-points, spin-polarised): 4.4 to 21 min each on 16 vCPUs."]}}